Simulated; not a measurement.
{"formula": "Na2TiOS2", "space_group": "P2_1/c", "property": "Seebeck coefficient against doping and temperature", "of": {"carriers": "holes"}, "method": {"name": "Boltzmann equation at a constant relaxation time, on r²SCAN's bands with spin–orbit coupling", "program": "The DFT code and BoltzTraP2 26.3.1", "known_error": "In our only tests with gaps over 1 eV in r²SCAN, on three oxides and TiCoSb, whose gaps reach 2.2 eV, it fell short of all 14 measured coefficients, typically by a third. Our checks add no k-points between the lines that a note describes, so a value can occasionally be off by several times what they show, above all where many bands cross near an edge, as in a supercell."}, "notes": ["Each mass is that of one parabolic band with as many holes and the same conductivity or Seebeck coefficient.", "The values without an axis are for grains of all orientations side by side. In so low a symmetry the axes are the conductivity's principal ones, which are found anew at each doping and temperature.", "While one sign of carrier conducts, the coefficient depends on how the relaxation time changes with energy, and not on its length. The second set of values has scattering in proportion to the density of states, which in doped crystals missed measurements by more, nearly always falling short, and sometimes had the wrong sign.", "Doping only moves the Fermi level in the static crystal's bands, which is crude at 10²¹ per cm³. Phonon drag and polarons are left out, and whether the crystal can be so doped or so heated isn't calculated.", "The remaining notes are on the crystal's structure and ground state.", "The gap in r²SCAN is typically 20 to 30% too narrow, by our tests."], "caution": "Some of these results are doubtful; see the notes after them.", "structure": {"cell": {"a": 6.862, "b": 13.588, "c": 5.739, "beta": 113.26}, "sites": [["Na", "4e", 0.1041, 0.1384, 0.0448], ["Na", "4e", 0.2866, 0.5573, 0.1483], ["Ti", "4e", 0.4776, 0.1835, 0.6592], ["O", "4e", 0.4819, 0.7074, 0.1366], ["S", "4e", 0.1372, 0.1434, 0.5574], ["S", "4e", 0.3088, 0.5583, 0.6486]], "relaxed_in": "r²SCAN", "starting_structure": "a calculated one from the Materials Project"}, "values": {"net_doping_per_cm3": [1e+18, 1e+19, 1e+20, 1e+21], "seebeck_coefficient_microvolt_per_K": {"300 K": [686, 488, 296, 128], "600 K": [783, 585, 387, 196], "900 K": [829, 630, 432, 237]}, "seebeck_coefficient_with_scattering_by_density_of_states_microvolt_per_K": {"300 K": [583, 385, 193, 42], "600 K": [705, 506, 310, 128], "900 K": [772, 574, 376, 187]}, "seebeck_coefficient_by_axis_microvolt_per_K": {"best conducting": {"300 K": [698, 500, 307, 133], "600 K": [784, 586, 388, 195], "900 K": [824, 626, 428, 231]}, "second": {"300 K": [668, 471, 298, 125], "600 K": [782, 583, 386, 193], "900 K": [null, null, null, null]}, "third": {"300 K": [688, 490, null, null], "600 K": [null, null, null, null], "900 K": [836, 637, 440, 246]}}, "conductivity_over_relaxation_time_1e18_per_ohm_m_s": {"300 K": [0.0071, 0.071, 0.68, 5.2], "600 K": [0.0039, 0.039, 0.39, 3.4], "900 K": [0.0028, 0.028, 0.28, 2.5]}, "conductivity_over_relaxation_time_by_axis_1e18_per_ohm_m_s": {"best conducting": {"300 K": [0.0088, 0.087, 0.85, 6.9], "600 K": [0.0051, 0.051, 0.5, 4.5], "900 K": [0.0036, 0.036, 0.36, 3.3]}, "second": {"300 K": [0.0063, 0.063, 0.6, 4.6], "600 K": [0.0034, 0.034, 0.34, 2.9], "900 K": [null, null, null, null]}, "third": {"300 K": [0.0062, 0.062, 0.59, null], "600 K": [null, null, null, null], "900 K": [0.0023, 0.023, 0.23, 2.2]}}, "fermi_level_below_the_valence_band_top_eV": {"300 K": [-0.14, -0.08, -0.02, 0.06], "600 K": [-0.36, -0.24, -0.12, 0.01], "900 K": [-0.59, -0.42, -0.24, -0.05]}, "conductivity_mass_in_electron_masses": {"300 K": [4.0, 4.0, 4.1, 5.4], "600 K": [7.2, 7.2, 7.3, 8.3], "900 K": [10, 10, 10, 11]}, "seebeck_mass_in_electron_masses": {"300 K": [4.5, 4.5, 4.6, 4.9], "600 K": [4.7, 4.7, 4.7, 4.6], "900 K": [4.5, 4.5, 4.5, 4.4]}, "highest_power_factor_over_relaxation_time_1e10_W_per_m_K2_s": {"300 K": 9.2, "600 K": 13, "900 K": 14}, "doping_at_that_power_factor_per_cm3": {"300 K": 6e+20, "600 K": 1e+21, "900 K": 1e+21}, "seebeck_coefficient_at_that_power_factor_microvolt_per_K": {"300 K": 164, "600 K": 196, "900 K": 237}, "gap_of_these_bands_eV": 2.83}, "ground_state": {"method": "r²SCAN", "program": "dft", "energy_above_hull_meV_per_atom": 0, "magnetic_order": "none"}, "notes_on_the_results": {"notes": ["The bands have a gap of 2.83 eV, against a gap of 2.83 eV without spin–orbit coupling.", "The sums count the calculated bands' states within 1.2 eV of the band edges, with BoltzTraP2's limit on the Fermi function's argument (fd._FD_XMAX) set to 60. For the second set, our script finds the mean squared velocity at each energy in bins of 0.005 meV, on up to eight randomly shifted k-meshes.", "BoltzTraP2 interpolated the bands from 450 k-points that symmetry leaves distinct, and misses further points near the edges by about 3 meV. The crystal's lattice planes lie up to 13.6 Å apart, so each k-point near a band edge was put on a line of 16 across the zone, at right angles to those planes. As a check, the sums were repeated with lines of half as many, and with a Fourier series that is smoother from one line to the next, each time with other random shifts. That changes the given tables of Seebeck coefficients and conductivities by 5% or less, with a coefficient's size taken as at least 86 μV/K and at most 500. Any that it changes by over 5%, or doesn't give, is null, as is an axis's coefficient wherever its conductivity is. So is any mass or power factor that rests on one, or itself changes by over 10%, or whose best doping isn't settled.", "The highest power factor is sought among the dopings of 10¹⁷ to 10²¹ per cm³ that give the coefficient the carriers' own sign, and leave the Fermi level within 0.5 eV of the gap. At 600 and 900 K it is still rising at one of those limits."]}, "run_times": {"this_property": ["r²SCAN+SOC single point with band energies, 2 runs (24 atoms, 24 k-points): 35 s (bands at 72 k-points) and 58 s (bands at 33 k-points) on 16 vCPUs.", "r²SCAN+SOC single point with band energies, 2 runs (24 atoms, 24 k-points): 1.7 min (bands at 189 k-points) and 3.3 min (bands at 190 k-points) on 16 vCPUs (Intel Xeon).", "BoltzTraP2, band interpolation and Boltzmann transport, 3 runs (24 atoms, 27 bands): from 13 s (250 irreducible k-points) to 26 s (450 irreducible k-points) on 4 vCPUs (AMD EPYC), summing to 60 s.", "Together these used 1.8 vCPU-hours."]}}